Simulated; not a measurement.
{"formula": "PtInTeO6", "space_group": "P4_2nm", "property": "optical response and colour of a metal", "method": {"name": "r²SCAN", "program": "dft", "known_error": "In our tests on 21 metals, its reflectance near 633 nm missed the measured one by 4 percentage points in the median, but by 19 to 28 in copper, TiN and AuAl₂, and in an earlier test by 38 in VN."}, "notes": ["The spectrum is that of independent particles, without local fields or spin–orbit coupling. The free electrons' damping isn't calculated, but taken as 0.1 eV. The transitions between bands are smeared by 0.1 eV, and their lifetimes, which would smooth peaks and dips, are left out.", "A reflectance is a flat surface's at normal incidence, and the colour is that of its mirror reflection in daylight. They and ε are means over polarisations. The film is free-standing and has that mean ε, and the sunlight is AM1.5G. The sphere is far smaller than the wavelength, and a value for a range is a mean over photon energy. The dip is the lowest clear local minimum from 390 to 750 nm, and its place is only rough.", "The lowest plasmon is taken as the first energy at which ε₁ rises through zero with an ε₂ under 2, or under 5 if that zero is sharp."], "structure": {"cell": {"a": 4.785, "c": 9.613}, "sites": [["Pt", "2a", 0, 0, 0], ["In", "2a", 0, 0, 0.3343], ["Te", "2a", 0, 0, 0.6655], ["O", "4c", 0.1821, 0.1821, 0.8333], ["O", "4c", 0.197, 0.197, 0.1614], ["O", "4c", 0.198, 0.198, 0.5097]], "relaxed_in": "r²SCAN", "starting_structure": "a calculated one from the Alexandria database"}, "values": {"unscreened_plasma_energy_of_free_electrons_eV": 2.39, "least_unscreened_plasma_energy_over_polarisations_eV": 0.97, "polarisation_of_plasmon_and_onset": "across c", "lowest_plasmon_eV": null, "interband_onset_eV": null, "reflectance_percent": {"450 nm": 19, "550 nm": 17, "633 nm": 17, "650 nm": 16}, "permittivity_at_633_nm": {"ε1": 4.5, "ε2": 2.4}, "dip_in_reflectance": {"wavelength_nm": 700, "reflectance_percent": 14}, "interband_ε2": {"0.5 eV": 23, "0.75 eV": 3.4, "1 eV": 7.3, "1.25 eV": 6.5, "1.5 eV": 2.7, "2 eV": 2.6, "3 eV": 3.9, "5 eV": 4.2}, "colour_CIELAB": {"L*": 49, "a*": 3, "b*": -2, "C*": 4}, "sunlight_absorbed_by_an_opaque_piece_percent": 71, "daylight_through_a_10_nm_film_percent": 72, "width_of_hyperbolic_range_eV": 0.06, "absorption_of_a_small_sphere_in_water_um2_per_um3": {"400 to 700 nm": 11, "700 to 1350 nm": 16}, "mean_interband_ε2_from_800_to_2500_nm": 6.8}, "ground_state": {"method": "r²SCAN", "program": "dft", "energy_above_hull_meV_per_atom": 115, "magnetic_order": "none"}, "notes_on_the_results": {"notes": ["The free electrons' plasma energy is 2.39 eV (2.9 across c and 1.0 along c). The plasmon is given for light polarised across c, where the crystal conducts best. That polarisation's ε₁ first rises through zero at 1.61 eV, but with an ε₂ of 2.3 that is too damped to count as a plasmon. With such a loss a zero counts only if its width is under a fifth of its energy, and this one's width is 0.46 eV. That polarisation has no plasmon up to 24 eV. By axis, the lowest plasmons are: none under 8 eV (a zero at 1.61 eV is too damped) across c and 0.74 eV (a zero at 0.14 eV is too damped) along c.", "Up to 8 eV, the mean ε₂ of the transitions between bands has local peaks of 26 at 0.4 eV, 7.5 at 1.1 eV, 4.4 at 3.1 eV and 5.5 at 5.9 eV. For light polarised across c, the ε₂ of the transitions between bands is already over 1 at 0.3 eV, the lowest energy that is looked at, so no onset is given.", "At 633 nm, by axis, ε is 2.5 + 2.4i across c and 8.4 + 2.4i along c. Depending on the polarisation, it reflects 13% across c and 25% along c, a contrast of 12 points.", "Between 0.5 and 5 eV, a small sphere of it in water absorbs with its most prominent peak at 1.42 eV, where its cross-section for each volume is 28 μm² per μm³ and ε is −2.1 + 3.6i for the polarisation that absorbs most. The sphere's plasmon needs ε₁ near −3.5 and a small ε₂.", "From 0.78 eV to 0.84 eV the crystal is hyperbolic: ε₁ is negative for one polarisation and positive for another, and in both larger in size than ε₂. The loss matters least at 0.80 eV, where ε is −8.0 + 4.8i across c and 2.9 + 1.7i along c. Its lower end is set by the positive ε₁, and just beyond it ε is 1.6 + 1.9i along c. Its upper end is set by the negative ε₁, and just beyond it ε is −4.4 + 5.1i across c."]}, "run_times": {"this_property": ["r²SCAN single point with independent-particle optics (18 atoms, 294 k-points, 147-point k-mesh for the optics, 165 bands, k·p interpolation between the k-points): 87 s on 4 vCPUs (AMD EPYC)."]}}